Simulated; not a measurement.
{"material": "Ti₂N on c-BN(110)", "family": "contacts to nitride semiconductors", "design": {"semiconductor": "c-BN", "face": "(110)", "contact": "Ti2N"}, "name": "Ti₂N on c-BN(110)", "semiconductor": "c-BN", "semiconductor_face": "(110)", "contact": "Ti2N", "contact_structure": "relaxed from COD 1100031", "contact_space_group": "P4_2/mnm", "spin": "none, so any magnetic order is left out", "terminating_element": null, "segregated_element": null, "method": "Periodic cells of alternating semiconductor and contact, each with two interfaces and its own orientation of the contact, which takes the strain. The learned potential PET-MAD chose each cell's endings and arrangement. Our DFT code then relaxed all but the semiconductor's middle in r²SCAN (PAW, 480 eV). A barrier joins r²SCAN's Fermi level to the bulk's HSE06 band edges through the electrostatic potential in that middle, with spin–orbit coupling in the valence edge. It and the interface energy are means of the cell's two interfaces. The interface energy is against the bulk semiconductor and the strained contact, whose strain energy is the learned potential's, at the chemical potentials given, which are in the middle of any range that is left free, and against the pure element for any added atoms. That with no reservoir has each cell at the potentials that favour it least, of those that the two crystals allow. A relaxation has settled once its forces are under 0.12 eV/Å and the next step promises under 0.03 eV, or once they are under 0.35 eV/Å and two steps have gained under 0.03 eV.", "check_against_measurements": {"summary": "This method failed its comparison with measurements on such contacts. Against published electron barriers of 13 contacts on GaN and AlN, it was 1.16 eV off (root mean square), though studies of n-type and p-type layers differ by more than that among themselves. Within one study, the difference between two contacts was 1.00 eV off, which is worse than the 0.42 eV of predicting none. AlGaN₂, BN, most compounds and interface energies are unchecked. That comparison came before the search was made to favour stoichiometric faces, and a rerun of most of its cases was still worse than predicting none. The calculated gaps of GaN and AlN are 3.15 and 5.61 eV, against a measured 3.43 (Liu et al., MRS Proceedings) and 6.02 (Physical Review B 82, 075208, 2010). So these values are this method's, and aren't known to be a real contact's.", "properties": {}}, "notes": ["with one cell, the barrier is that of the arrangement found, and another search could give a different one", "every interface is clean and at 0 K; the search lets the outer 3 to 4 Å of each crystal mix, which for a reactive metal can take up most or all of the contact, as that may be only 11 Å thick", "the search is short and can miss the lowest arrangement, and the barriers have no image lowering or band bending", "the k-mesh is shifted to leave out the zone's centre, so states at a band's very edge aren't sampled; a negative barrier means that the Fermi level lies in the band, and its size is rough", "VASP supplied the band edges' small steps from the k-mesh to the true extrema, and the spin–orbit shift"], "electron_barrier_eV": 2.38, "hole_barrier_eV": 3.4, "hse06_band_gap_eV": 5.78, "interface_energy_J_per_m2": 3.29, "interface_energy_with_no_reservoir_J_per_m2": 4.24, "values_are": "means over the cells", "cells_without_a_result": 0, "barrier_standard_error_eV": 0.27, "barrier_standard_error_is": "from the 0.27 eV by which such a contact's cells usually scatter", "chemical_potentials_against_the_elements_eV": {"B": -1.32, "N": -1.32, "Ti": -1.54}, "cells": [{"contact_face": "(101)", "contact_strains_percent": [3.5, -6.3], "area_angstrom2": 55.4, "formula": "B90N116Ti42", "electron_barrier_eV": 2.38, "hole_barrier_eV": 3.4, "interface_energy_J_per_m2": 3.29, "rough_electron_barriers_at_the_semiconductors_upper_and_lower_faces_from_the_field_in_its_middle_eV": [2.18, 2.58], "k_mesh": [6, 4, 1], "largest_force_eV_per_angstrom": 0.218, "relaxation_settled": true, "thickest_mixed_layer_angstrom": 0.6, "contact_atoms": 66, "contact_atoms_over_3.6_angstrom_from_the_semiconductors": 40, "structure_from_the_learned_potential": {"lattice_angstrom": [[5.11, 0.0, 0.0], [0.0, 10.84, 0.0], [0.035, -0.487, 34.778]], "species": ["Ti", "Ti", "Ti", "Ti", "N", "N", "N", "N", "Ti", "Ti", "Ti", "Ti", "N", "N", "N", "Ti", "Ti", "Ti", "N", "N", "B", "N", "N", "B", "N", "N", "N", "N", "B", "B", "B", "B", "N", "B", "B", "N", "N", "N", "B", "N", "B", "N", "B", "B", "B", "N", "N", "N", "N", "B", "N", "N", "B", "B", "B", "B", "B", "B", "N", "N", "N", "B", "N", "B", "B", "B", "N", "N", "B", "N", "B", "N", "B", "B", "B", "N", "N", "N", "B", "N", "N", "N", "N", "N", "N", "N", "B", "B", "B", "B", "B", "B", "N", "N", "N", "N", "N", "N", "B", "B", "B", "B", "B", "B", "N", "N", "N", "N", "N", "N", "B", "B", "B", "B", "B", "B", "N", "N", "N", "N", "N", "N", "B", "B", "B", "B", "B", "B", "N", "N", "N", "N", "N", "N", "B", "B", "B", "B", "B", "B", "N", "N", "N", "N", "N", "N", "B", "B", "B", "B", "B", "B", "B", "B", "N", "B", "B", "B", "N", "B", "N", "N", "N", "N", "B", "B", "B", "B", "N", "B", "N", "N", "N", "N", "N", "B", "B", "N", "N", "B", "B", "B", "B", "N", "B", "N", "N", "N", "B", "B", "B", "B", "B", "N", "N", "N", "N", "N", "N", "B", "N", "Ti", "Ti", "Ti", "N", "N", "N", "N", "Ti", "Ti", "Ti", "Ti", "Ti", "Ti", "Ti", "Ti", "N", "N", "N", "N", "Ti", "Ti", "Ti", "Ti", "Ti", "Ti", "Ti", "Ti", "N", "N", "N", "N", "Ti", "Ti", "Ti", "Ti", "Ti", "Ti", "Ti", "Ti", "N", "N", "N", "N", "Ti", "Ti", "Ti", "Ti"], "cartesian_positions_angstrom": [[3.073, 10.442, -14.207], [2.134, 2.236, -14.184], [3.108, 4.989, -14.121], [2.188, 7.739, -14.1], [1.383, 4.065, -13.575], [3.857, 1.344, -13.559], [3.917, 6.784, -13.494], [1.364, 9.603, -13.485], [0.351, 0.375, -12.946], [4.819, 3.008, -12.969], [4.815, 8.4, -12.769], [0.482, 5.681, -12.706], [1.234, 1.874, -12.248], [1.41, 7.466, -12.137], [3.875, 4.558, -12.143], [2.264, 3.509, -11.642], [2.271, 9.224, -11.606], [2.992, 6.415, -11.541], [3.814, 8.294, -11.042], [1.397, 4.975, -11.015], [3.879, 9.014, -9.656], [2.544, 2.63, -9.64], [2.544, 9.868, -9.597], [1.259, 5.487, -9.602], [-0.003, 2.608, -9.571], [0.024, 9.877, -9.564], [5.084, 6.261, -9.491], [2.576, 6.291, -9.478], [1.262, 1.95, -9.336], [3.836, 1.969, -9.34], [1.261, 9.187, -9.306], [3.852, 5.601, -9.246], [3.822, 0.871, -8.344], [2.561, -0.027, -8.338], [-0.006, 10.821, -8.337], [1.285, 0.864, -8.333], [1.272, 4.482, -8.322], [3.837, 8.113, -8.315], [0.011, 3.6, -8.304], [1.277, 8.097, -8.289], [5.1, 7.217, -8.299], [3.826, 4.458, -8.294], [2.534, 3.62, -8.282], [2.569, 7.237, -8.276], [3.836, 9.022, -7.031], [2.555, 9.932, -7.034], [0.001, 9.938, -7.034], [0.002, 2.698, -7.013], [2.549, 2.698, -7.026], [1.28, 5.417, -7.014], [0.001, 6.315, -6.996], [2.559, 6.317, -6.999], [1.277, 1.798, -6.986], [3.831, 1.81, -6.99], [1.277, 9.035, -6.982], [3.835, 5.425, -6.961], [-0.003, -0.012, -5.744], [2.554, -0.006, -5.75], [1.273, 0.89, -5.747], [3.83, 8.126, -5.748], [3.83, 0.897, -5.752], [-0.001, 7.226, -5.728], [1.278, 4.509, -5.745], [0.003, 3.611, -5.73], [2.552, 3.612, -5.735], [2.556, 7.227, -5.73], [1.277, 8.128, -5.739], [3.831, 4.506, -5.731], [3.832, 9.028, -4.471], [-0.006, 9.932, -4.47], [1.273, 5.423, -4.465], [2.558, 9.934, -4.478], [1.277, 9.037, -4.465], [3.836, 1.802, -4.462], [1.275, 1.805, -4.467], [2.556, 2.701, -4.474], [-0.002, 2.705, -4.47], [-0.007, 6.315, -4.462], [3.832, 5.42, -4.455], [2.554, 6.315, -4.465], [3.832, 4.517, -3.194], [3.832, 8.13, -3.194], [3.832, 0.903, -3.194], [1.278, 4.517, -3.194], [1.278, 8.13, -3.194], [1.278, 0.903, -3.194], [0.0, 7.227, -3.194], [0.0, 0.0, -3.194], [0.0, 3.613, -3.194], [2.555, 7.227, -3.194], [2.555, 0.0, -3.194], [2.555, 3.613, -3.194], [0.0, 6.323, -1.916], [0.0, 9.936, -1.916], [0.0, 2.71, -1.916], [2.555, 6.323, -1.916], [2.555, 9.936, -1.916], [2.555, 2.71, -1.916], [1.278, 9.033, -1.916], [1.278, 1.807, -1.916], [1.278, 5.42, -1.916], [3.832, 9.033, -1.916], [3.832, 1.807, -1.916], [3.832, 5.42, -1.916], [1.278, 8.13, -0.639], [1.278, 0.903, -0.639], [1.278, 4.517, -0.639], [3.832, 8.13, -0.639], [3.832, 0.903, -0.639], [3.832, 4.517, -0.639], [2.555, 0.0, -0.639], [2.555, 3.613, -0.639], [2.555, 7.227, -0.639], [5.11, 0.0, -0.639], [5.11, 3.613, -0.639], [5.11, 7.227, -0.639], [2.555, 9.936, 0.639], [2.555, 2.71, 0.639], [2.555, 6.323, 0.639], [0.0, 9.936, 0.639], [0.0, 2.71, 0.639], [0.0, 6.323, 0.639], [3.832, 1.807, 0.639], [3.832, 5.42, 0.639], [3.832, 9.033, 0.639], [1.278, 1.807, 0.639], [1.278, 5.42, 0.639], [1.278, 9.033, 0.639], [3.832, 0.903, 1.916], [3.832, 4.517, 1.916], [3.832, 8.13, 1.916], [1.278, 0.903, 1.916], [1.278, 4.517, 1.916], [1.278, 8.13, 1.916], [0.0, 3.613, 1.916], [0.0, 7.227, 1.916], [0.0, 0.0, 1.916], [2.555, 3.613, 1.916], [2.555, 7.227, 1.916], [2.555, 0.0, 1.916], [0.0, 2.71, 3.194], [0.0, 6.323, 3.194], [0.0, 9.936, 3.194], [2.555, 2.71, 3.194], [2.555, 6.323, 3.194], [2.555, 9.936, 3.194], [1.278, 5.42, 3.194], [1.278, 9.033, 3.194], [1.278, 1.807, 3.194], [3.832, 5.42, 3.194], [3.832, 9.033, 3.194], [3.832, 1.807, 3.194], [5.115, 7.216, 4.462], [2.55, 7.218, 4.465], [1.276, 8.125, 4.472], [-0.002, 0.006, 4.462], [2.55, 3.613, 4.464], [0.001, 3.609, 4.463], [3.824, 0.902, 4.485], [2.547, 0.006, 4.46], [3.831, 8.118, 4.471], [1.274, 4.51, 4.489], [3.83, 4.505, 4.482], [1.274, 0.906, 4.484], [1.268, 9.037, 5.705], [3.833, 9.034, 5.704], [3.832, 1.814, 5.719], [3.829, 5.422, 5.718], [-0.002, 6.305, 5.742], [1.276, 1.812, 5.728], [2.549, 6.306, 5.743], [5.106, 9.938, 5.742], [2.546, 9.933, 5.746], [5.107, 2.701, 5.766], [2.555, 2.702, 5.768], [1.274, 5.406, 5.759], [2.552, 7.227, 7.001], [3.84, 8.093, 6.997], [1.27, 8.101, 7.019], [0.008, 7.199, 7.02], [2.547, -0.008, 7.029], [2.545, 3.632, 7.033], [5.104, 10.818, 7.04], [3.822, 0.851, 7.069], [0.003, 3.618, 7.059], [3.831, 4.497, 7.084], [1.274, 4.484, 7.079], [1.272, 0.858, 7.088], [3.86, 9.126, 8.043], [1.258, 9.155, 8.052], [3.829, 1.93, 8.073], [3.864, 5.667, 8.062], [1.249, 1.947, 8.098], [2.574, 6.346, 8.252], [5.113, 6.328, 8.265], [5.111, 9.825, 8.29], [2.56, 9.811, 8.318], [5.085, 2.593, 8.333], [2.548, 2.597, 8.373], [1.259, 5.475, 8.358], [1.403, 4.871, 9.762], [2.832, 3.676, 10.26], [2.338, 6.555, 10.366], [2.952, 9.5, 10.422], [1.382, 8.236, 10.941], [3.862, 5.426, 11.008], [4.054, 0.062, 11.144], [1.474, 2.666, 11.216], [0.469, 4.495, 11.534], [4.811, 7.201, 11.627], [4.928, 1.737, 11.724], [0.502, 9.841, 11.774], [2.29, 8.063, 12.888], [3.049, 5.351, 12.91], [3.075, 10.767, 12.935], [2.254, 2.658, 12.982], [3.972, 1.64, 13.556], [3.967, 7.05, 13.545], [1.348, 4.352, 13.55], [1.385, 9.755, 13.61], [0.551, 0.647, 14.267], [0.547, 6.072, 14.228], [4.796, 8.763, 14.258], [4.782, 3.372, 14.248], [2.248, 9.567, 15.467], [2.233, 4.167, 15.468], [3.118, 1.444, 15.471], [3.098, 6.862, 15.456], [1.4, 0.46, 16.14], [1.389, 5.89, 16.141], [3.947, 3.187, 16.14], [3.951, 8.582, 16.153], [0.554, 2.199, 16.796], [0.554, 7.609, 16.834], [4.797, 10.313, 16.817], [4.788, 4.915, 16.82], [2.237, 0.271, 18.01], [2.239, 5.698, 18.048], [3.105, 2.995, 18.026], [3.107, 8.392, 18.051], [1.4, 2.01, 18.68], [1.403, 7.418, 18.739], [3.943, 4.722, 18.727], [3.943, 10.122, 18.696], [0.558, 3.742, 19.362], [0.556, 9.155, 19.394], [4.779, 1.036, 19.317], [4.803, 6.443, 19.411]]}, "structure_relaxed_in_r2scan": {"lattice_angstrom": [[5.11, 0.0, 0.0], [0.0, 10.84, 0.0], [0.07, -0.612, 34.838]], "species": ["Ti", "Ti", "Ti", "Ti", "N", "N", "N", "N", "Ti", "Ti", "Ti", "Ti", "N", "N", "N", "Ti", "Ti", "Ti", "N", "N", "B", "N", "N", "B", "N", "N", "N", "N", "B", "B", "B", "B", "N", "B", "B", "N", "N", "N", "B", "N", "B", "N", "B", "B", "B", "N", "N", "N", "N", "B", "N", "N", "B", "B", "B", "B", "B", "B", "N", "N", "N", "B", "N", "B", "B", "B", "N", "N", "B", "N", "B", "N", "B", "B", "B", "N", "N", "N", "B", "N", "N", "N", "N", "N", "N", "N", "B", "B", "B", "B", "B", "B", "N", "N", "N", "N", "N", "N", "B", "B", "B", "B", "B", "B", "N", "N", "N", "N", "N", "N", "B", "B", "B", "B", "B", "B", "N", "N", "N", "N", "N", "N", "B", "B", "B", "B", "B", "B", "N", "N", "N", "N", "N", "N", "B", "B", "B", "B", "B", "B", "N", "N", "N", "N", "N", "N", "B", "B", "B", "B", "B", "B", "B", "B", "N", "B", "B", "B", "N", "B", "N", "N", "N", "N", "B", "B", "B", "B", "N", "B", "N", "N", "N", "N", "N", "B", "B", "N", "N", "B", "B", "B", "B", "N", "B", "N", "N", "N", "B", "B", "B", "B", "B", "N", "N", "N", "N", "N", "N", "B", "N", "Ti", "Ti", "Ti", "N", "N", "N", "N", "Ti", "Ti", "Ti", "Ti", "Ti", "Ti", "Ti", "Ti", "N", "N", "N", "N", "Ti", "Ti", "Ti", "Ti", "Ti", "Ti", "Ti", "Ti", "N", "N", "N", "N", "Ti", "Ti", "Ti", "Ti", "Ti", "Ti", "Ti", "Ti", "N", "N", "N", "N", "Ti", "Ti", "Ti", "Ti"], "cartesian_positions_angstrom": [[3.046, 10.517, -14.242], [2.172, 2.344, -14.218], [3.076, 5.092, -14.15], [2.221, 7.83, -14.156], [1.387, 4.14, -13.563], [3.838, 1.421, -13.548], [3.926, 6.849, -13.494], [1.354, 9.675, -13.485], [0.322, 0.449, -12.956], [4.831, 3.072, -12.949], [4.817, 8.471, -12.778], [0.472, 5.727, -12.676], [1.237, 1.933, -12.231], [1.4, 7.542, -12.148], [3.885, 4.629, -12.113], [2.268, 3.57, -11.666], [2.31, 9.308, -11.661], [2.955, 6.514, -11.566], [3.816, 8.31, -11.03], [1.387, 5.03, -11.021], [3.868, 9.034, -9.668], [2.55, 2.641, -9.629], [2.533, 9.898, -9.615], [1.262, 5.518, -9.608], [-0.01, 2.638, -9.564], [0.018, 9.904, -9.581], [5.08, 6.293, -9.508], [2.579, 6.311, -9.486], [1.256, 1.956, -9.366], [3.84, 1.97, -9.342], [1.252, 9.21, -9.334], [3.854, 5.616, -9.289], [3.823, 0.878, -8.332], [2.556, -0.014, -8.358], [-0.003, 10.829, -8.36], [1.283, 0.886, -8.327], [1.282, 4.496, -8.324], [3.834, 8.14, -8.309], [0.012, 3.629, -8.331], [1.276, 8.124, -8.304], [5.092, 7.244, -8.336], [3.83, 4.486, -8.313], [2.543, 3.638, -8.317], [2.573, 7.259, -8.313], [3.837, 9.036, -7.046], [2.554, 9.941, -7.033], [-0.003, 9.952, -7.021], [0.002, 2.706, -7.015], [2.554, 2.708, -7.026], [1.275, 5.423, -7.032], [0.001, 6.328, -7.006], [2.557, 6.325, -7.008], [1.277, 1.808, -7.003], [3.834, 1.814, -7.003], [1.271, 9.047, -7.008], [3.837, 5.434, -6.987], [-0.002, -0.005, -5.747], [2.558, -0.006, -5.755], [1.279, 0.896, -5.751], [3.836, 8.127, -5.753], [3.832, 0.903, -5.752], [0.006, 7.226, -5.744], [1.278, 4.51, -5.75], [0.004, 3.609, -5.74], [2.552, 3.613, -5.74], [2.558, 7.223, -5.743], [1.283, 8.133, -5.747], [3.833, 4.51, -5.741], [3.835, 9.026, -4.48], [0.002, 9.933, -4.466], [1.28, 5.419, -4.473], [2.558, 9.934, -4.471], [1.28, 9.031, -4.472], [3.832, 1.805, -4.47], [1.277, 1.801, -4.472], [2.553, 2.704, -4.465], [0.001, 2.704, -4.463], [0.002, 6.321, -4.462], [3.836, 5.419, -4.465], [2.559, 6.319, -4.461], [3.832, 4.517, -3.194], [3.832, 8.13, -3.194], [3.832, 0.903, -3.194], [1.278, 4.517, -3.194], [1.278, 8.13, -3.194], [1.278, 0.903, -3.194], [0.0, 7.227, -3.194], [0.0, 0.0, -3.194], [0.0, 3.613, -3.194], [2.555, 7.227, -3.194], [2.555, 0.0, -3.194], [2.555, 3.613, -3.194], [0.0, 6.323, -1.916], [0.0, 9.936, -1.916], [0.0, 2.71, -1.916], [2.555, 6.323, -1.916], [2.555, 9.936, -1.916], [2.555, 2.71, -1.916], [1.278, 9.033, -1.916], [1.278, 1.807, -1.916], [1.278, 5.42, -1.916], [3.832, 9.033, -1.916], [3.832, 1.807, -1.916], [3.832, 5.42, -1.916], [1.278, 8.13, -0.639], [1.278, 0.903, -0.639], [1.278, 4.517, -0.639], [3.832, 8.13, -0.639], [3.832, 0.903, -0.639], [3.832, 4.517, -0.639], [2.555, 0.0, -0.639], [2.555, 3.613, -0.639], [2.555, 7.227, -0.639], [5.11, 0.0, -0.639], [5.11, 3.613, -0.639], [5.11, 7.227, -0.639], [2.555, 9.936, 0.639], [2.555, 2.71, 0.639], [2.555, 6.323, 0.639], [0.0, 9.936, 0.639], [0.0, 2.71, 0.639], [0.0, 6.323, 0.639], [3.832, 1.807, 0.639], [3.832, 5.42, 0.639], [3.832, 9.033, 0.639], [1.278, 1.807, 0.639], [1.278, 5.42, 0.639], [1.278, 9.033, 0.639], [3.832, 0.903, 1.916], [3.832, 4.517, 1.916], [3.832, 8.13, 1.916], [1.278, 0.903, 1.916], [1.278, 4.517, 1.916], [1.278, 8.13, 1.916], [0.0, 3.613, 1.916], [0.0, 7.227, 1.916], [0.0, 0.0, 1.916], [2.555, 3.613, 1.916], [2.555, 7.227, 1.916], [2.555, 0.0, 1.916], [0.0, 2.71, 3.194], [0.0, 6.323, 3.194], [0.0, 9.936, 3.194], [2.555, 2.71, 3.194], [2.555, 6.323, 3.194], [2.555, 9.936, 3.194], [1.278, 5.42, 3.194], [1.278, 9.033, 3.194], [1.278, 1.807, 3.194], [3.832, 5.42, 3.194], [3.832, 9.033, 3.194], [3.832, 1.807, 3.194], [5.112, 7.223, 4.467], [2.557, 7.224, 4.467], [1.279, 8.129, 4.468], [0.003, 0.0, 4.47], [2.555, 3.614, 4.471], [0.001, 3.612, 4.473], [3.833, 0.903, 4.473], [2.555, -0.0, 4.473], [3.834, 8.13, 4.47], [1.279, 4.507, 4.475], [3.833, 4.513, 4.476], [1.28, 0.909, 4.478], [1.276, 9.042, 5.726], [3.838, 9.034, 5.746], [3.833, 1.812, 5.726], [3.837, 5.439, 5.726], [0.006, 6.323, 5.734], [1.275, 1.82, 5.736], [2.553, 6.323, 5.737], [5.112, 9.946, 5.738], [2.556, 9.942, 5.746], [5.104, 2.712, 5.756], [2.56, 2.714, 5.76], [1.277, 5.415, 5.76], [2.563, 7.254, 7.027], [3.836, 8.127, 7.015], [1.282, 8.127, 7.023], [0.004, 7.234, 7.051], [2.556, -0.008, 7.061], [2.546, 3.645, 7.052], [5.111, 10.82, 7.075], [3.83, 0.871, 7.049], [0.011, 3.636, 7.076], [3.835, 4.508, 7.072], [1.279, 4.497, 7.068], [1.281, 0.89, 7.055], [3.853, 9.075, 8.22], [1.251, 9.204, 8.07], [3.846, 1.941, 8.068], [3.864, 5.667, 8.07], [1.259, 1.962, 8.096], [2.573, 6.341, 8.234], [5.11, 6.327, 8.257], [5.116, 9.872, 8.289], [2.544, 9.886, 8.298], [5.095, 2.625, 8.315], [2.566, 2.626, 8.342], [1.263, 5.5, 8.37], [1.412, 4.932, 9.781], [2.807, 3.696, 10.254], [2.438, 6.592, 10.317], [2.886, 9.574, 10.34], [1.41, 8.229, 10.937], [3.883, 5.413, 10.98], [4.012, 0.101, 11.132], [1.538, 2.639, 11.204], [0.455, 4.443, 11.534], [4.916, 7.135, 11.659], [5.025, 1.674, 11.769], [0.422, 9.786, 11.796], [2.376, 8.105, 12.845], [3.039, 5.373, 12.907], [3.021, 10.821, 12.905], [2.341, 2.69, 12.982], [4.001, 1.626, 13.572], [4.003, 7.023, 13.553], [1.371, 4.338, 13.556], [1.393, 9.722, 13.605], [0.527, 0.576, 14.301], [0.533, 6.002, 14.284], [4.875, 8.682, 14.294], [4.873, 3.3, 14.302], [2.326, 9.586, 15.443], [2.337, 4.191, 15.461], [3.087, 1.468, 15.463], [3.074, 6.876, 15.437], [1.438, 0.433, 16.157], [1.43, 5.857, 16.174], [3.977, 3.152, 16.174], [3.963, 8.548, 16.167], [0.515, 2.099, 16.863], [0.499, 7.504, 16.885], [4.905, 10.21, 16.862], [4.902, 4.815, 16.889], [2.336, 0.296, 18.028], [2.334, 5.718, 18.063], [3.079, 3.018, 18.042], [3.06, 8.424, 18.046], [1.42, 1.961, 18.723], [1.415, 7.374, 18.765], [3.993, 4.671, 18.771], [3.996, 10.079, 18.716], [0.572, 3.656, 19.426], [0.548, 9.076, 19.456], [4.843, 0.946, 19.367], [4.846, 6.37, 19.458]]}}], "notes_on_the_results": {"notes": ["the search could add or remove atoms at the chemical potentials given, as if from a reservoir, and the interface energy includes what that gained; had the two crystals been their only source, with pure elements left over, the same cells would give 4.24 J/m², or less if those elements reacted in turn"]}, "run_times": ["structure search with the learned potential PET-MAD (248 atoms): 1,375 s on 16 vCPUs (AMD EPYC).", "r²SCAN relaxation in our DFT code (248 atoms): 1,400 s on 16 vCPUs (Intel Xeon).", "r²SCAN single point in our DFT code (248 atoms): 1,300 s on 16 vCPUs (Intel Xeon)."]}